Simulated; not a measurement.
{"formula": "La2ZrCo", "space_group": "Pnma", "property": "relaxed structure and formation energy", "method": {"name": "r²SCAN", "program": "dft", "known_error": "On alloys and other crystals with few anions or none in our tests, it missed measured formation enthalpies by 0.05 eV per atom and volumes by 1.5% on average. Its competing phases and elements may have used any of our builds. Put on one zero, their energies agreed within 0.13 meV per atom in nine of ten, but about one magnetic run in fifty ended in another state."}, "notes": ["The hull is built from a list of measured and predicted phases of these elements, in the same method. Most of those were relaxed by a learned potential and then loosely by DFT, which in a few left the potential's cell as it was.", "In our tests the cohesive energies of 22 transition metals missed by 0.4 eV per atom on average, and a compound carries its elements' errors in proportion.", "The states at the Fermi level are averaged over about 0.1 eV.", "Our list of phases has no other structure of this formula, so none was compared.", "r²SCAN puts the magnetic metals Cr, Fe and Co too low in energy beside many of their compounds, so one that has been made can seem unstable, most of all where that element is among its competing phases. In our tests, the formation energies of CoSb, Co₂P, Zr₂Co, HfCo₂, FeGe, FeSi and Cr₃Si lay about 0.1 to 0.2 eV per atom above measured ones, but those of Pt's alloys with Cr or Fe (CrPt₃, FePt, FePt₃ and Fe₃Pt) lay about as far below."], "values": {"formation_energy_eV_per_atom": 0.074, "energy_above_hull_meV_per_atom": 233, "cohesive_energy_eV_per_atom": 4.5, "band_gap_eV": 0.0, "states_at_fermi_level_per_eV_per_atom": 1.2, "unenhanced_sommerfeld_coefficient_mJ_per_K2_per_mol_of_atoms": 2.83, "density_g_per_cm3": 6.74, "volume_Å3_per_atom": 26.34, "magnetic_order": "none", "dimensions_of_bonding": 3, "is_polar": false, "nearest_neighbours_Å": {"Zr–Co": 2.44, "La–Co": 2.89}, "neighbours": {"La": "3 Co (1 at 2.89, 1 at 2.95 and 1 at 3.43 Å, the nearest two 101° apart), 6 La at 3.50 to 3.64 Å and 5 Zr at 3.62 to 3.79 Å", "Zr": "2 Co at 2.44 and 2.52 Å (148° apart), 2 Zr at 3.50 Å and 10 La at 3.62 to 3.79 Å", "Co": "2 Zr at 2.44 and 2.52 Å (90° apart) and 6 La (2 at 2.89, 2 at 2.95 and 2 at 3.43 Å)"}, "lowest_mixture_of_other_formulas": [{"formula": "ZrCo", "space_group": "Pm-3m", "share_of_atoms": 0.5, "formation_energy_eV_per_atom": -0.318, "structure_is_from": "the Materials Project"}, {"formula": "La", "share_of_atoms": 0.5}], "energy_above_that_mixture_meV_per_atom": 233}, "structure": {"cell": {"a": 6.744, "b": 9.884, "c": 6.323}, "sites": [["La", "8d", 0.1858, 0.0711, 0.1764], ["Zr", "4c", 0.056, 0.25, 0.6772], ["Co", "4c", 0.3824, 0.25, 0.4845]], "relaxed_in": "r²SCAN", "before_relaxation": {"source": "a guess, made by putting other elements into a known structure and scaling its cell", "space_group": "Pnma", "cell": {"a": 6.9, "b": 9.532, "c": 6.326}, "sites": [["La", "8d", 0.1786, 0.0634, 0.1766], ["Zr", "4c", 0.0339, 0.25, 0.6291], ["Co", "4c", 0.3899, 0.25, 0.4585]]}}, "notes_on_the_results": {"notes": ["DFT reaches this structure both by itself and after a learned potential has taken the relaxation's first steps. No distortion of lower symmetry was looked for, except any that an order of spins or orbitals brings, so the crystal may be unstable against one.", "The formation energy is relative to double hcp La, ω-Zr (lower in r²SCAN than its usual form) and ferromagnetic fcc Co (lower in r²SCAN than its usual form).", "No lower state came from starting with parallel or opposed spins."]}, "run_times": {"relaxation_and_ground_state": ["The learned potential PET-OMat, first guess at the structure, which DFT may not use (16 atoms): 8 s on 4 vCPUs (AMD EPYC).", "r²SCAN single point, 4 runs (16 atoms): from 36 s to 48 s (both of those: 120 k-points, light settings) on 4 vCPUs, summing to 3.0 min.", "r²SCAN single point, 17 runs: from 16 s (16 atoms, 120 k-points, spin-polarised, light settings) to 2.0 min (32 atoms, 60 k-points, spin-polarised, light settings) on 16 vCPUs, summing to 13 min.", "r²SCAN relaxation, 3 runs (16 atoms): from 27 s (96 k-points, 6 steps) to 42 s (36 k-points, spin-polarised, 9 steps) on 16 vCPUs, summing to 1.7 min.", "r²SCAN single point with band energies (16 atoms, 120 k-points, bands at 126 k-points): 26 s on 16 vCPUs (AMD EPYC).", "Together these used 4.3 vCPU-hours."]}}